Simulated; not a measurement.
{"formula": "NpOsPN", "space_group": "P4/nmm", "property": "plasma frequency and Fermi velocity", "method": {"name": "r²SCAN", "program": "The DFT code and BoltzTraP2 26.3.1", "known_error": "In our tests on 28 metals, its plasma frequencies missed the measured ones by 13% in the median and were mostly too high, most of all in the magnets Fe and FeSn, at 1.7 and 2.6 times the measured."}, "notes": ["BoltzTraP2 interpolated the bands from 369 irreducible k-points. The sums over the Fermi surface are at 300 K, without spin–orbit coupling. The plasma frequency is Drude's, unscreened. All electrons are taken to have one mean free path λ, which isn't calculated. Correlations that make electrons heavier are left out.", "In reality an actinide's 5f bands are much changed by spin–orbit coupling and by correlation, which are left out, so these figures are only a rough guide wherever those bands reach the Fermi level.", "These are the figures of the magnetic order that is given, and can change much with that order.", "The remaining notes are on the crystal's structure and ground state.", "A partly filled 5f shell has several states in r²SCAN, and a calculation can end in one that is up to 0.1 eV per atom above the lowest, with another gap and another ranking of the magnetic orders. In our tests, r²SCAN's volumes for metals with moments on uranium, plutonium or americium ran from 6% too small to 15% too large.", "The ground state's moments on neptunium are the spins alone, without the orbital moments that spin–orbit coupling brings. The real moments on neptunium, and their order, may be quite different, and in many such metals they vanish.", "DFT can miss strong correlation in the 5f bands of neptunium, so the real states at the Fermi level may be quite different.", "r²SCAN can give a metal moments that are too large, or that the real one lacks, and can choose the wrong order."], "values": {"plasma_frequency_eV": 2.7, "rms_fermi_velocity_1e5_m_per_s": 2.81, "resistivity_times_mean_free_path_1e-16_ohm_m2": 21.7, "lowest_plasma_frequency_eV": 1.71, "highest_plasma_frequency_eV": 3.08, "resistivity_times_mean_free_path_along_best_axis_1e-16_ohm_m2": 18.3, "resistivity_times_mean_free_path_along_worst_axis_1e-16_ohm_m2": 34.7, "spin_polarisation_of_current_percent": -13}, "structure": {"origin_choice": 2, "cell": {"a": 3.991, "c": 7.949}, "sites": [["Np", "2c", 0.25, 0.25, 0.365], ["Os", "2a", 0.75, 0.25, 0], ["P", "2c", 0.25, 0.25, 0.8509], ["N", "2b", 0.75, 0.25, 0.5]], "relaxed_in": "r²SCAN", "starting_structure": "a calculated one from the Alexandria database"}, "ground_state": {"method": "r²SCAN", "program": "dft", "energy_above_hull_meV_per_atom": 0, "magnetic_order": "ferromagnetic"}, "notes_on_the_results": {"notes": ["The plasma frequency is 3.08 eV in the ab plane and 1.71 along c, with a root mean square of 2.70.", "The resistivity times λ is 18.3 × 10⁻¹⁶ Ω m² in the ab plane and 34.7 along c, with a harmonic mean of 21.7.", "The mean plasma frequency is 1.78 eV for the majority spin and 2.03 eV for the minority spin, which add in squares. In these sums the two spins have 0.46 and 0.10 states per eV and atom, with root-mean-square velocities of 2.06 and 4.93 × 10⁵ m/s. With one relaxation time, the current's spin polarisation is 13%, in favour of the minority spin."]}, "run_times": {"this_property": ["r²SCAN single point with band energies, 5 runs (8 atoms, 1,024 k-points, spin-polarised): from 37 s (bands at 65 k-points) to 88 s (bands at 369 k-points) on 16 vCPUs (Intel Xeon), summing to 5.0 min.", "BoltzTraP2, band interpolation and Boltzmann transport, 3 runs (8 atoms, 15 bands): from 6 s (65 irreducible k-points) to 7 s (369 irreducible k-points) on 4 vCPUs (AMD EPYC), summing to 19 s.", "Together these used 80 vCPU-minutes."]}}